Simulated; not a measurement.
{"series": "P in place of the Si on the dangling bonds in a stack of Si₃N₄ on the polar faces of Al₀.₂₅Ga₀.₇₅N", "what_changes": "the site", "about": "These values are gathered from the members' own records, and the series may have further members that aren't given here. A pair of members is compared in the methods that have both. The methods disagree on it if two put it in opposite orders, each by more than any stated margin, and it's otherwise too close to tell if one is within that margin. Signs are counted likewise. A percentage is null where the mean size is within the margin. Agreement between methods doesn't show that they're right.", "quantities": [{"quantity": "the energy that passivation takes up, in eV, with atoms exchanged with their elements and the Fermi level at mid-gap in Al₀.₂₅Ga₀.₇₅N", "methods_and_checks": ["Plane-wave PAW DFT, with waves that fade out about a cutoff of 510 eV and end at 561, the one k-point (¼, ¼, ¼) and 0.01 eV of Gaussian smearing. The meta-GGA r²SCAN and the screened hybrid HSE06 each relaxed all the atoms, at a fixed lattice. The learned potential PET-MAD proposed the forms. Each defect is in its lowest held charge, and a group such as OH is whole unless a note says otherwise. A layer's band edges are calculated apart, in the same functional on a k-mesh, and lined up by the potential at its inner atoms. They are the bulk material's, and lack a thin layer's confinement, though a monolayer's are those of the lone sheet. A crystal's have r²SCAN's shift from spin–orbit coupling, which nothing else has, and a glass's lie in the tails of its bands. Against 10 measured activation energies of H₂'s reaction with dangling bonds and of the H's loss, with zero-point terms, HSE06 was 0.35 eV off on average (16% of their size). That missed our marks, but beat predicting no change between like cases. The others' mean misses were: HISS 0.36 eV (17%), r²SCAN 0.39 eV (18%). At the Si and Ge of a channel, its barriers counted from H₂ in the gas were on average 0.33 eV too low (21%), and its energies to free an H atom 0.48 eV too high (18%). Some of the measured barriers count from H₂ dissolved in the oxide, which could move that first error by 0.1 eV (6%) either way. Those are all in Si, SiGe, SiC or SiO₂, and no other material's, passivant's or step's energy was checked. r²SCAN's anharmonic X–H stretches were on average 2.6% from 12 measured ones, some of them on free surfaces. That failed our check, as it did no better between like cases than predicting no change. Against 10 measured levels of dangling bonds at Si and SiC under SiO₂, HSE06 was 0.58 eV off on average (28% of the gap). That failed our check, as it did no better between like cases than predicting no change. On Si its +1/0 levels were on average 0.31 eV too low (28%), and its 0/−1 levels 0.13 eV too high (12%). On SiC those of a C adatom over a second-layer C, which may not be the measured centre, were 2.01 eV too high (62%). On the hollow site, which was tried afterwards, its +1/0 level was 0.43 eV too low (13%), and its 0/−1 level 0.92 eV too high (28%). Against 46 measured levels of main-group defects in bulk crystals, placed in the middle of such stacks' channels, HSE06 gave a value for 43, and was 0.13 eV off on average (7% of the gap). That missed our marks, but beat predicting no change between like cases. Against 24 measured levels of transition metals placed likewise, HSE06 was 0.18 eV off on average (13% of the gap). That passed our check. Against 9 measured levels in insulators, which are less surely assigned, HSE06 gave a value for 7, and was 0.54 eV off on average (8% of the insulator's calculated gap), mostly too low. That missed our marks, but beat predicting no change between like cases. Against 36 measured valence offsets at insulators, HSE06 was 0.73 eV off on average (36% of their size), mostly too low. That missed our marks, but beat predicting no change between like cases. HSE06's isotropic hyperfine couplings were a median of 22% from 9 measured ones. That missed our marks, but beat predicting no change between like cases. For Si₃N₄ on the polar faces of Al₀.₂₅Ga₀.₇₅N, the HSE06 barrier for holes from Al₀.₂₅Ga₀.₇₅N into amorphous Si₃N₄, at its (0001) face, is 0.83 eV (19% of the latter layer's calculated gap) under one laboratory's measurement. For Si₃N₄ on the polar faces of Al₀.₂₅Ga₀.₇₅N, the HSE06 barrier for electrons from Al₀.₂₅Ga₀.₇₅N into amorphous Si₃N₄, at its (0001) face, is 0.70 eV (94%) over one laboratory's measurement. At the nitride's K centre (a dangling bond on Si with three N behind it), HSE06 had the neutral's spin on that Si, as measured, at 6 of 6 sites, and the measured negative U at 2 of 6 sites (with no value at 1). The mean of its two levels was 1.22 eV too low (27% of the gap). This is no independent check. "], "members": [{"member": "a dangling bond on Si, backed by three N, at H166, 5.1 Å into the amorphous Si₃N₄ from interface 2, the N face, (000-1), of Al₀.₂₅Ga₀.₇₅N under Si₃N₄", "HSE06": -0.22, "HISS": -0.16, "r²SCAN": -0.05}, {"member": "a dangling bond on Si, backed by three N, at H168, 1.0 Å into the amorphous Si₃N₄ from interface 2, the N face, (000-1), of Al₀.₂₅Ga₀.₇₅N under Si₃N₄", "note": "At mid-gap HSE06 has the charge +1 when bare, and 0 with the passivant. With the passivant: In HSE06's charge +2 every held start rebonded, so that the defect left the site at which it was made, or spread into the glass. A level to a charge that stayed includes that rearrangement, which needn't be undone when the carrier returns.", "HSE06": 2.09, "HISS": 2.13, "r²SCAN": 1.94}], "agreement": {"margin": 0.05, "all methods": {"on_each_member's_sign": {"agree": 1, "disagree": 0, "too_close_to_tell": 1}, "on_each_pair's_order": {"agree": 1, "disagree": 0}}, "HISS against HSE06": {"on_each_member's_sign": {"agree": 2, "disagree": 0}, "on_each_pair's_order": {"agree": 1, "disagree": 0}, "mean_difference": 0.05, "mean_absolute_difference_as_percent_of_the_mean_size": 4.3, "mean_absolute_difference_in_changes_between_members_as_percent_of_their_mean_size": 0.9}, "r²SCAN against HSE06": {"on_each_member's_sign": {"agree": 1, "disagree": 0, "too_close_to_tell": 1}, "on_each_pair's_order": {"agree": 1, "disagree": 0}, "mean_difference": 0.01, "mean_absolute_difference_as_percent_of_the_mean_size": 13.9, "mean_absolute_difference_in_changes_between_members_as_percent_of_their_mean_size": 13.9}}}, {"quantity": "the level +2/+1 with the passivant, in eV over the valence edge of Al₀.₂₅Ga₀.₇₅N", "methods_and_checks": ["Plane-wave PAW DFT, with waves that fade out about a cutoff of 510 eV and end at 561, the one k-point (¼, ¼, ¼) and 0.01 eV of Gaussian smearing. The meta-GGA r²SCAN and the screened hybrid HSE06 each relaxed all the atoms, at a fixed lattice. The learned potential PET-MAD proposed the forms. Each defect is in its lowest held charge, and a group such as OH is whole unless a note says otherwise. A layer's band edges are calculated apart, in the same functional on a k-mesh, and lined up by the potential at its inner atoms. They are the bulk material's, and lack a thin layer's confinement, though a monolayer's are those of the lone sheet. A crystal's have r²SCAN's shift from spin–orbit coupling, which nothing else has, and a glass's lie in the tails of its bands. Against 10 measured activation energies of H₂'s reaction with dangling bonds and of the H's loss, with zero-point terms, HSE06 was 0.35 eV off on average (16% of their size). That missed our marks, but beat predicting no change between like cases. The others' mean misses were: HISS 0.36 eV (17%), r²SCAN 0.39 eV (18%). At the Si and Ge of a channel, its barriers counted from H₂ in the gas were on average 0.33 eV too low (21%), and its energies to free an H atom 0.48 eV too high (18%). Some of the measured barriers count from H₂ dissolved in the oxide, which could move that first error by 0.1 eV (6%) either way. Those are all in Si, SiGe, SiC or SiO₂, and no other material's, passivant's or step's energy was checked. r²SCAN's anharmonic X–H stretches were on average 2.6% from 12 measured ones, some of them on free surfaces. That failed our check, as it did no better between like cases than predicting no change. Against 10 measured levels of dangling bonds at Si and SiC under SiO₂, HSE06 was 0.58 eV off on average (28% of the gap). That failed our check, as it did no better between like cases than predicting no change. On Si its +1/0 levels were on average 0.31 eV too low (28%), and its 0/−1 levels 0.13 eV too high (12%). On SiC those of a C adatom over a second-layer C, which may not be the measured centre, were 2.01 eV too high (62%). On the hollow site, which was tried afterwards, its +1/0 level was 0.43 eV too low (13%), and its 0/−1 level 0.92 eV too high (28%). Against 46 measured levels of main-group defects in bulk crystals, placed in the middle of such stacks' channels, HSE06 gave a value for 43, and was 0.13 eV off on average (7% of the gap). That missed our marks, but beat predicting no change between like cases. Against 24 measured levels of transition metals placed likewise, HSE06 was 0.18 eV off on average (13% of the gap). That passed our check. Against 9 measured levels in insulators, which are less surely assigned, HSE06 gave a value for 7, and was 0.54 eV off on average (8% of the insulator's calculated gap), mostly too low. That missed our marks, but beat predicting no change between like cases. Against 36 measured valence offsets at insulators, HSE06 was 0.73 eV off on average (36% of their size), mostly too low. That missed our marks, but beat predicting no change between like cases. HSE06's isotropic hyperfine couplings were a median of 22% from 9 measured ones. That missed our marks, but beat predicting no change between like cases. For Si₃N₄ on the polar faces of Al₀.₂₅Ga₀.₇₅N, the HSE06 barrier for holes from Al₀.₂₅Ga₀.₇₅N into amorphous Si₃N₄, at its (0001) face, is 0.83 eV (19% of the latter layer's calculated gap) under one laboratory's measurement. For Si₃N₄ on the polar faces of Al₀.₂₅Ga₀.₇₅N, the HSE06 barrier for electrons from Al₀.₂₅Ga₀.₇₅N into amorphous Si₃N₄, at its (0001) face, is 0.70 eV (94%) over one laboratory's measurement. At the nitride's K centre (a dangling bond on Si with three N behind it), HSE06 had the neutral's spin on that Si, as measured, at 6 of 6 sites, and the measured negative U at 2 of 6 sites (with no value at 1). The mean of its two levels was 1.22 eV too low (27% of the gap). This is no independent check. "], "members": [{"member": "a dangling bond on Si, backed by three N, at H166, 5.1 Å into the amorphous Si₃N₄ from interface 2, the N face, (000-1), of Al₀.₂₅Ga₀.₇₅N under Si₃N₄", "HSE06": 0.89, "HISS": 1.18, "TASK": 0.6, "r²SCAN": 0.32}, {"member": "a dangling bond on Si, backed by three N, at H168, 1.0 Å into the amorphous Si₃N₄ from interface 2, the N face, (000-1), of Al₀.₂₅Ga₀.₇₅N under Si₃N₄", "note": "In HSE06 these two charges are never the lowest together. With the passivant: In HSE06's charge +2 every held start rebonded, so that the defect left the site at which it was made, or spread into the glass. A level to a charge that stayed includes that rearrangement, which needn't be undone when the carrier returns.", "HSE06": 2.07, "HISS": 2.43, "TASK": 1.52, "r²SCAN": 1.33}], "agreement": {"margin": 0.05, "HISS against HSE06": {"on_each_member's_sign": {"agree": 2, "disagree": 0}, "on_each_pair's_order": {"agree": 1, "disagree": 0}, "mean_difference": 0.325, "mean_absolute_difference_as_percent_of_the_mean_size": 22.0, "mean_absolute_difference_in_changes_between_members_as_percent_of_their_mean_size": 5.9}, "TASK against HSE06": {"on_each_member's_sign": {"agree": 2, "disagree": 0}, "on_each_pair's_order": {"agree": 1, "disagree": 0}, "mean_difference": -0.42, "mean_absolute_difference_as_percent_of_the_mean_size": 28.4, "mean_absolute_difference_in_changes_between_members_as_percent_of_their_mean_size": 22.0}, "r²SCAN against HSE06": {"on_each_member's_sign": {"agree": 2, "disagree": 0}, "on_each_pair's_order": {"agree": 1, "disagree": 0}, "mean_difference": -0.655, "mean_absolute_difference_as_percent_of_the_mean_size": 44.3, "mean_absolute_difference_in_changes_between_members_as_percent_of_their_mean_size": 14.4}}}, {"quantity": "the level +1/0 with the passivant, in eV over the valence edge of Al₀.₂₅Ga₀.₇₅N", "methods_and_checks": ["Plane-wave PAW DFT, with waves that fade out about a cutoff of 510 eV and end at 561, the one k-point (¼, ¼, ¼) and 0.01 eV of Gaussian smearing. The meta-GGA r²SCAN and the screened hybrid HSE06 each relaxed all the atoms, at a fixed lattice. The learned potential PET-MAD proposed the forms. Each defect is in its lowest held charge, and a group such as OH is whole unless a note says otherwise. A layer's band edges are calculated apart, in the same functional on a k-mesh, and lined up by the potential at its inner atoms. They are the bulk material's, and lack a thin layer's confinement, though a monolayer's are those of the lone sheet. A crystal's have r²SCAN's shift from spin–orbit coupling, which nothing else has, and a glass's lie in the tails of its bands. Against 10 measured activation energies of H₂'s reaction with dangling bonds and of the H's loss, with zero-point terms, HSE06 was 0.35 eV off on average (16% of their size). That missed our marks, but beat predicting no change between like cases. The others' mean misses were: HISS 0.36 eV (17%), r²SCAN 0.39 eV (18%). At the Si and Ge of a channel, its barriers counted from H₂ in the gas were on average 0.33 eV too low (21%), and its energies to free an H atom 0.48 eV too high (18%). Some of the measured barriers count from H₂ dissolved in the oxide, which could move that first error by 0.1 eV (6%) either way. Those are all in Si, SiGe, SiC or SiO₂, and no other material's, passivant's or step's energy was checked. r²SCAN's anharmonic X–H stretches were on average 2.6% from 12 measured ones, some of them on free surfaces. That failed our check, as it did no better between like cases than predicting no change. Against 10 measured levels of dangling bonds at Si and SiC under SiO₂, HSE06 was 0.58 eV off on average (28% of the gap). That failed our check, as it did no better between like cases than predicting no change. On Si its +1/0 levels were on average 0.31 eV too low (28%), and its 0/−1 levels 0.13 eV too high (12%). On SiC those of a C adatom over a second-layer C, which may not be the measured centre, were 2.01 eV too high (62%). On the hollow site, which was tried afterwards, its +1/0 level was 0.43 eV too low (13%), and its 0/−1 level 0.92 eV too high (28%). Against 46 measured levels of main-group defects in bulk crystals, placed in the middle of such stacks' channels, HSE06 gave a value for 43, and was 0.13 eV off on average (7% of the gap). That missed our marks, but beat predicting no change between like cases. Against 24 measured levels of transition metals placed likewise, HSE06 was 0.18 eV off on average (13% of the gap). That passed our check. Against 9 measured levels in insulators, which are less surely assigned, HSE06 gave a value for 7, and was 0.54 eV off on average (8% of the insulator's calculated gap), mostly too low. That missed our marks, but beat predicting no change between like cases. Against 36 measured valence offsets at insulators, HSE06 was 0.73 eV off on average (36% of their size), mostly too low. That missed our marks, but beat predicting no change between like cases. HSE06's isotropic hyperfine couplings were a median of 22% from 9 measured ones. That missed our marks, but beat predicting no change between like cases. For Si₃N₄ on the polar faces of Al₀.₂₅Ga₀.₇₅N, the HSE06 barrier for holes from Al₀.₂₅Ga₀.₇₅N into amorphous Si₃N₄, at its (0001) face, is 0.83 eV (19% of the latter layer's calculated gap) under one laboratory's measurement. For Si₃N₄ on the polar faces of Al₀.₂₅Ga₀.₇₅N, the HSE06 barrier for electrons from Al₀.₂₅Ga₀.₇₅N into amorphous Si₃N₄, at its (0001) face, is 0.70 eV (94%) over one laboratory's measurement. At the nitride's K centre (a dangling bond on Si with three N behind it), HSE06 had the neutral's spin on that Si, as measured, at 6 of 6 sites, and the measured negative U at 2 of 6 sites (with no value at 1). The mean of its two levels was 1.22 eV too low (27% of the gap). This is no independent check. "], "members": [{"member": "a dangling bond on Si, backed by three N, at H166, 5.1 Å into the amorphous Si₃N₄ from interface 2, the N face, (000-1), of Al₀.₂₅Ga₀.₇₅N under Si₃N₄", "HSE06": 1.71, "HISS": 2.21, "TASK": 1.37, "r²SCAN": 1.2}, {"member": "a dangling bond on Si, backed by three N, at H168, 1.0 Å into the amorphous Si₃N₄ from interface 2, the N face, (000-1), of Al₀.₂₅Ga₀.₇₅N under Si₃N₄", "note": "In HSE06 these two charges are never the lowest together. With the passivant: In HSE06's charge +2 every held start rebonded, so that the defect left the site at which it was made, or spread into the glass. A level to a charge that stayed includes that rearrangement, which needn't be undone when the carrier returns.", "HSE06": 1.6, "HISS": 2.06, "TASK": 1.28, "r²SCAN": 1.09}], "agreement": {"margin": 0.05, "HISS against HSE06": {"on_each_member's_sign": {"agree": 2, "disagree": 0}, "on_each_pair's_order": {"agree": 1, "disagree": 0}, "mean_difference": 0.48, "mean_absolute_difference_as_percent_of_the_mean_size": 29.0, "mean_absolute_difference_in_changes_between_members_as_percent_of_their_mean_size": 36.4}, "TASK against HSE06": {"on_each_member's_sign": {"agree": 2, "disagree": 0}, "on_each_pair's_order": {"agree": 1, "disagree": 0}, "mean_difference": -0.33, "mean_absolute_difference_as_percent_of_the_mean_size": 19.9, "mean_absolute_difference_in_changes_between_members_as_percent_of_their_mean_size": 18.2}, "r²SCAN against HSE06": {"on_each_member's_sign": {"agree": 2, "disagree": 0}, "on_each_pair's_order": {"agree": 1, "disagree": 0}, "mean_difference": -0.51, "mean_absolute_difference_as_percent_of_the_mean_size": 30.8, "mean_absolute_difference_in_changes_between_members_as_percent_of_their_mean_size": 0.0}}}, {"quantity": "the level 0/−1 with the passivant, in eV over the valence edge of Al₀.₂₅Ga₀.₇₅N", "methods_and_checks": ["Plane-wave PAW DFT, with waves that fade out about a cutoff of 510 eV and end at 561, the one k-point (¼, ¼, ¼) and 0.01 eV of Gaussian smearing. The meta-GGA r²SCAN and the screened hybrid HSE06 each relaxed all the atoms, at a fixed lattice. The learned potential PET-MAD proposed the forms. Each defect is in its lowest held charge, and a group such as OH is whole unless a note says otherwise. A layer's band edges are calculated apart, in the same functional on a k-mesh, and lined up by the potential at its inner atoms. They are the bulk material's, and lack a thin layer's confinement, though a monolayer's are those of the lone sheet. A crystal's have r²SCAN's shift from spin–orbit coupling, which nothing else has, and a glass's lie in the tails of its bands. Against 10 measured activation energies of H₂'s reaction with dangling bonds and of the H's loss, with zero-point terms, HSE06 was 0.35 eV off on average (16% of their size). That missed our marks, but beat predicting no change between like cases. The others' mean misses were: HISS 0.36 eV (17%), r²SCAN 0.39 eV (18%). At the Si and Ge of a channel, its barriers counted from H₂ in the gas were on average 0.33 eV too low (21%), and its energies to free an H atom 0.48 eV too high (18%). Some of the measured barriers count from H₂ dissolved in the oxide, which could move that first error by 0.1 eV (6%) either way. Those are all in Si, SiGe, SiC or SiO₂, and no other material's, passivant's or step's energy was checked. r²SCAN's anharmonic X–H stretches were on average 2.6% from 12 measured ones, some of them on free surfaces. That failed our check, as it did no better between like cases than predicting no change. Against 10 measured levels of dangling bonds at Si and SiC under SiO₂, HSE06 was 0.58 eV off on average (28% of the gap). That failed our check, as it did no better between like cases than predicting no change. On Si its +1/0 levels were on average 0.31 eV too low (28%), and its 0/−1 levels 0.13 eV too high (12%). On SiC those of a C adatom over a second-layer C, which may not be the measured centre, were 2.01 eV too high (62%). On the hollow site, which was tried afterwards, its +1/0 level was 0.43 eV too low (13%), and its 0/−1 level 0.92 eV too high (28%). Against 46 measured levels of main-group defects in bulk crystals, placed in the middle of such stacks' channels, HSE06 gave a value for 43, and was 0.13 eV off on average (7% of the gap). That missed our marks, but beat predicting no change between like cases. Against 24 measured levels of transition metals placed likewise, HSE06 was 0.18 eV off on average (13% of the gap). That passed our check. Against 9 measured levels in insulators, which are less surely assigned, HSE06 gave a value for 7, and was 0.54 eV off on average (8% of the insulator's calculated gap), mostly too low. That missed our marks, but beat predicting no change between like cases. Against 36 measured valence offsets at insulators, HSE06 was 0.73 eV off on average (36% of their size), mostly too low. That missed our marks, but beat predicting no change between like cases. HSE06's isotropic hyperfine couplings were a median of 22% from 9 measured ones. That missed our marks, but beat predicting no change between like cases. For Si₃N₄ on the polar faces of Al₀.₂₅Ga₀.₇₅N, the HSE06 barrier for holes from Al₀.₂₅Ga₀.₇₅N into amorphous Si₃N₄, at its (0001) face, is 0.83 eV (19% of the latter layer's calculated gap) under one laboratory's measurement. For Si₃N₄ on the polar faces of Al₀.₂₅Ga₀.₇₅N, the HSE06 barrier for electrons from Al₀.₂₅Ga₀.₇₅N into amorphous Si₃N₄, at its (0001) face, is 0.70 eV (94%) over one laboratory's measurement. At the nitride's K centre (a dangling bond on Si with three N behind it), HSE06 had the neutral's spin on that Si, as measured, at 6 of 6 sites, and the measured negative U at 2 of 6 sites (with no value at 1). The mean of its two levels was 1.22 eV too low (27% of the gap). This is no independent check. "], "members": [{"member": "a dangling bond on Si, backed by three N, at H166, 5.1 Å into the amorphous Si₃N₄ from interface 2, the N face, (000-1), of Al₀.₂₅Ga₀.₇₅N under Si₃N₄", "HSE06": 3.45, "HISS": 3.94, "TASK": 3.02, "r²SCAN": 2.7}, {"member": "a dangling bond on Si, backed by three N, at H168, 1.0 Å into the amorphous Si₃N₄ from interface 2, the N face, (000-1), of Al₀.₂₅Ga₀.₇₅N under Si₃N₄", "note": "With the passivant: In HSE06's charge +2 every held start rebonded, so that the defect left the site at which it was made, or spread into the glass. A level to a charge that stayed includes that rearrangement, which needn't be undone when the carrier returns.", "HSE06": 3.64, "HISS": 3.98, "TASK": 3.45, "r²SCAN": 2.96}], "agreement": {"margin": 0.05, "HISS against HSE06": {"on_each_member's_sign": {"agree": 2, "disagree": 0}, "on_each_pair's_order": {"agree": 0, "disagree": 0, "too_close_to_tell": 1}, "mean_difference": 0.415, "mean_absolute_difference_as_percent_of_the_mean_size": 11.7, "mean_absolute_difference_in_changes_between_members_as_percent_of_their_mean_size": 78.9}, "TASK against HSE06": {"on_each_member's_sign": {"agree": 2, "disagree": 0}, "on_each_pair's_order": {"agree": 1, "disagree": 0}, "mean_difference": -0.31, "mean_absolute_difference_as_percent_of_the_mean_size": 8.7, "mean_absolute_difference_in_changes_between_members_as_percent_of_their_mean_size": 126.3}, "r²SCAN against HSE06": {"on_each_member's_sign": {"agree": 2, "disagree": 0}, "on_each_pair's_order": {"agree": 1, "disagree": 0}, "mean_difference": -0.715, "mean_absolute_difference_as_percent_of_the_mean_size": 20.2, "mean_absolute_difference_in_changes_between_members_as_percent_of_their_mean_size": 36.8}}}, {"quantity": "the level −1/−2 with the passivant, in eV over the valence edge of Al₀.₂₅Ga₀.₇₅N", "methods_and_checks": ["Plane-wave PAW DFT, with waves that fade out about a cutoff of 510 eV and end at 561, the one k-point (¼, ¼, ¼) and 0.01 eV of Gaussian smearing. The meta-GGA r²SCAN and the screened hybrid HSE06 each relaxed all the atoms, at a fixed lattice. The learned potential PET-MAD proposed the forms. Each defect is in its lowest held charge, and a group such as OH is whole unless a note says otherwise. A layer's band edges are calculated apart, in the same functional on a k-mesh, and lined up by the potential at its inner atoms. They are the bulk material's, and lack a thin layer's confinement, though a monolayer's are those of the lone sheet. A crystal's have r²SCAN's shift from spin–orbit coupling, which nothing else has, and a glass's lie in the tails of its bands. Against 10 measured activation energies of H₂'s reaction with dangling bonds and of the H's loss, with zero-point terms, HSE06 was 0.35 eV off on average (16% of their size). That missed our marks, but beat predicting no change between like cases. The others' mean misses were: HISS 0.36 eV (17%), r²SCAN 0.39 eV (18%). At the Si and Ge of a channel, its barriers counted from H₂ in the gas were on average 0.33 eV too low (21%), and its energies to free an H atom 0.48 eV too high (18%). Some of the measured barriers count from H₂ dissolved in the oxide, which could move that first error by 0.1 eV (6%) either way. Those are all in Si, SiGe, SiC or SiO₂, and no other material's, passivant's or step's energy was checked. r²SCAN's anharmonic X–H stretches were on average 2.6% from 12 measured ones, some of them on free surfaces. That failed our check, as it did no better between like cases than predicting no change. Against 10 measured levels of dangling bonds at Si and SiC under SiO₂, HSE06 was 0.58 eV off on average (28% of the gap). That failed our check, as it did no better between like cases than predicting no change. On Si its +1/0 levels were on average 0.31 eV too low (28%), and its 0/−1 levels 0.13 eV too high (12%). On SiC those of a C adatom over a second-layer C, which may not be the measured centre, were 2.01 eV too high (62%). On the hollow site, which was tried afterwards, its +1/0 level was 0.43 eV too low (13%), and its 0/−1 level 0.92 eV too high (28%). Against 46 measured levels of main-group defects in bulk crystals, placed in the middle of such stacks' channels, HSE06 gave a value for 43, and was 0.13 eV off on average (7% of the gap). That missed our marks, but beat predicting no change between like cases. Against 24 measured levels of transition metals placed likewise, HSE06 was 0.18 eV off on average (13% of the gap). That passed our check. Against 9 measured levels in insulators, which are less surely assigned, HSE06 gave a value for 7, and was 0.54 eV off on average (8% of the insulator's calculated gap), mostly too low. That missed our marks, but beat predicting no change between like cases. Against 36 measured valence offsets at insulators, HSE06 was 0.73 eV off on average (36% of their size), mostly too low. That missed our marks, but beat predicting no change between like cases. HSE06's isotropic hyperfine couplings were a median of 22% from 9 measured ones. That missed our marks, but beat predicting no change between like cases. For Si₃N₄ on the polar faces of Al₀.₂₅Ga₀.₇₅N, the HSE06 barrier for holes from Al₀.₂₅Ga₀.₇₅N into amorphous Si₃N₄, at its (0001) face, is 0.83 eV (19% of the latter layer's calculated gap) under one laboratory's measurement. For Si₃N₄ on the polar faces of Al₀.₂₅Ga₀.₇₅N, the HSE06 barrier for electrons from Al₀.₂₅Ga₀.₇₅N into amorphous Si₃N₄, at its (0001) face, is 0.70 eV (94%) over one laboratory's measurement. At the nitride's K centre (a dangling bond on Si with three N behind it), HSE06 had the neutral's spin on that Si, as measured, at 6 of 6 sites, and the measured negative U at 2 of 6 sites (with no value at 1). The mean of its two levels was 1.22 eV too low (27% of the gap). This is no independent check. "], "members": [{"member": "a dangling bond on Si, backed by three N, at H166, 5.1 Å into the amorphous Si₃N₄ from interface 2, the N face, (000-1), of Al₀.₂₅Ga₀.₇₅N under Si₃N₄", "HSE06": 3.8, "HISS": 4.42, "TASK": 3.48, "r²SCAN": 3.21}, {"member": "a dangling bond on Si, backed by three N, at H168, 1.0 Å into the amorphous Si₃N₄ from interface 2, the N face, (000-1), of Al₀.₂₅Ga₀.₇₅N under Si₃N₄", "note": "With the passivant: In HSE06's charge +2 every held start rebonded, so that the defect left the site at which it was made, or spread into the glass. A level to a charge that stayed includes that rearrangement, which needn't be undone when the carrier returns.", "HSE06": 3.85, "HISS": 4.38, "TASK": 3.68, "r²SCAN": 3.36}], "agreement": {"margin": 0.05, "HISS against HSE06": {"on_each_member's_sign": {"agree": 2, "disagree": 0}, "on_each_pair's_order": {"agree": 0, "disagree": 0, "too_close_to_tell": 1}, "mean_difference": 0.575, "mean_absolute_difference_as_percent_of_the_mean_size": 15.0, "mean_absolute_difference_in_changes_between_members_as_percent_of_their_mean_size": 180.0}, "TASK against HSE06": {"on_each_member's_sign": {"agree": 2, "disagree": 0}, "on_each_pair's_order": {"agree": 0, "disagree": 0, "too_close_to_tell": 1}, "mean_difference": -0.245, "mean_absolute_difference_as_percent_of_the_mean_size": 6.4, "mean_absolute_difference_in_changes_between_members_as_percent_of_their_mean_size": 300.0}, "r²SCAN against HSE06": {"on_each_member's_sign": {"agree": 2, "disagree": 0}, "on_each_pair's_order": {"agree": 0, "disagree": 0, "too_close_to_tell": 1}, "mean_difference": -0.54, "mean_absolute_difference_as_percent_of_the_mean_size": 14.1, "mean_absolute_difference_in_changes_between_members_as_percent_of_their_mean_size": 200.0}}}]}